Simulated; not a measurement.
{"formula": "Nb2Ni3B2", "space_group": "Cmmm", "property": "orbital make-up of the electronic states", "method": {"name": "r²SCAN, with Löwdin's projections of the states", "program": "our DFT code", "known_error": "In our tests on 61 crystals, our DFT code and VASP agreed within 0.05 eV on a centre and 1 point on a share nine times in ten, but another choice of orbitals often changes a share by 10 to 60% of itself, and typically moves a centre by 0.1 eV, or by 0.3 for an early metal's d and 0.7 for a metal's p."}, "notes": ["Our DFT code projects the states on free atoms' orbitals, made orthogonal by Löwdin's method, and our own script averages over energy, so counts and shares are approximate.", "A shell's centre is the mean energy of the middle 80% of its filled states, over all its element's atoms, and its marks are the means around their 10% and 90% points. Its count includes its share of the bonds, so a formally empty shell has one too.", "Energies are from the Fermi level, and states are counted down to −12 eV, or −17 for Nb 4d and B 2p. A shell may have gaps between its marks, so its centre is a mean and needn't be a level. Weight in a distant band can pull a mark far out, and the centre too.", "Densities of states are of both spins, and are converged to about 5%, except beside narrow peaks and in dips. Those at the Fermi level are averaged over about 0.1 eV, so beside a steep edge they take in its tail.", "The rest of the states lies in shells that aren't named, such as most elements' outer s, or in no orbital, as between the atoms. Most metals' empty p shells aren't projected on, so their neighbours' counts and shares take in part of that weight."], "structure": {"cell": {"a": 3.044, "b": 15.551, "c": 3.273}, "sites": [["Nb", "4i", 0, 0.1664, 0], ["Ni", "2a", 0, 0, 0], ["Ni", "4j", 0, 0.4239, 0.5], ["B", "4j", 0, 0.2797, 0.5]], "relaxed_in": "r²SCAN", "starting_structure": "a calculated one from the Alexandria database"}, "values": {"filled_shells": {"Nb 4d": {"electrons_per_atom": 4.2, "centre_eV": -3.5, "lower_mark_eV": -7.2, "upper_mark_eV": -0.9}, "Ni 3d": {"electrons_per_atom": 8.8, "centre_eV": -1.94, "lower_mark_eV": -3.6, "upper_mark_eV": -0.5}, "B 2p": {"electrons_per_atom": 2.5, "centre_eV": -4.8, "lower_mark_eV": -8.9, "upper_mark_eV": -1.9}}, "states_at_the_fermi_level_per_eV_per_atom": 0.53, "mean_states_per_eV_per_atom_in_ranges_from_the_fermi_level": {"−1.5 to 0 eV": 1.16, "−0.3 to 0 eV": 0.65, "0 to 0.3 eV": 0.53, "0 to 1.5 eV": 0.53}, "shares_at_the_fermi_level_percent": {"Ni 3d": 51, "Nb 4d": 37, "B 2p": 4, "the rest": 8}, "states_at_the_fermi_level_per_eV_per_atom_of_its_element": {"Nb 4d": 0.69, "Ni 3d": 0.64, "B 2p": 0.078}}, "ground_state": {"method": "r²SCAN", "program": "our DFT code", "energy_above_hull_meV_per_atom": 104, "magnetic_order": "none"}, "notes_on_the_results": {"notes": ["Within 1.5 eV of the Fermi level the density of states, per eV and atom and averaged over about 0.1 eV, is highest (1.60) at −0.60 eV. Within 1.5 eV of the Fermi level it is lowest (0.40) at +0.35 eV."]}, "run_times": {"this_property": ["Our DFT code, r²SCAN single point with density of states (7 atoms, 1,584 k-points, 9,680-point k-mesh for the density of states): 38 s on 16 vCPUs (Intel Xeon)."]}}